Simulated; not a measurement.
{"title": "Diffusion of Ni through PtAl₂, by Al vacancies", "series": ["Guests in PtAl₂, on the Al site", "Ni in intermetallic compounds, on a host atom's site"], "method": "Plane-wave PAW DFT in our DFT code, in a neutral periodic cell of the ideal crystal, of fixed size, at 0 K, with no zero-point energy or spin–orbit coupling. The learned potential PET-OMat-S 1.0 proposed starting structures, and gives none of the values. r²SCAN relaxed them with quicker settings: a 2×2×2 k-mesh, a smearing of 0.2 eV, coarser grids, larger cores for a host's late metals, and plane waves that fade out around 390 eV. r²SCAN's energies are single points at those structures, on a 6×6×6 mesh (interpolated from a coarser one) with that cutoff at 570 eV and a search for lower electronic and magnetic states, and are extrapolated from a smearing of 0.1 eV to none. PBEsol, RPBE and optB86b-vdW gave single points on the coarse mesh, with spin only where r²SCAN has moments and with those structures stretched to each one's own lattice, and take r²SCAN's correction for the mesh.", "search": "The potential found 16 forms and tried 68 paths between them. r²SCAN then made 15 relaxations, screened the saddles that could matter by single points, and made 10 climbing-image elastic bands, from bent starts. No saddle's vibrations were calculated. The search allows one vacancy, within 5.4 Å of the guest, and at most one host atom on a wrong site, so it leaves out clusters of vacancies. This is diffusion through the perfect lattice, while in a real film grain boundaries are often much faster.", "definitions": "The migration barrier is the highest saddle of the lowest path found on which the guest can travel without end, over the defect's lowest form. The pair has to travel as a whole, so the vacancy must also get round the guest, or leave it and come back. A binding energy is positive where the two attract. The activation energies are the highest saddle over the lone guest on its site, with and without the cost of making the vacancy, and hold at low temperature while few guests are paired. But where a vacancy costs less than the binding energy, most guests on these sites are paired in equilibrium, so the one with equilibrium vacancies counts from the pair, and equals the migration barrier. Clusters aren't allowed for. A guest that prefers another sort of site has to pay that difference too. A removed host atom goes to a reservoir at either of two limits. Each is where the host meets that pure element (face-centred cubic Pt; face-centred cubic Al) or, if that comes first, where the other element's vacancies cost nothing. Each method has its own limits, which are named as in r²SCAN. These are outer bounds, which ignore antisites, the host's other compounds and any that the guest would form. A relaxation volume is by how much the defect would swell a free crystal, and directions are on the conventional cell's three axes.", "known_errors": "Against measurements, the main method's activation energies with equilibrium vacancies, taken at a pure element's chemical potential or midway between the two and not at these records' narrower limits, were 51% off on average (2.25 eV, and at worst 101% too high, for Mo in MoSi₂) for 10 cases in TiC, ZrC, NbC, NiAl, MoSi₂, TiSi₂, CoSi₂ and TiN, and 9 were too high. That misses our mark for the values. The other functionals erred alike. The cell's size and the search's limits explain a part. The rest, which wasn't tested, is probably that real samples are off stoichiometry, and diffuse by clusters of defects or along boundaries. So diffusion in a real film may be many decades faster. The barrier wasn't checked apart from the other terms. In tests, a final mesh 1.6 times as dense moved 9 barriers by 0.01 eV on average (0.4% of their size, and 0.03 eV at most), and 21 vacancies' formation energies by 0.03 eV on average (1.4% of their size, and 0.13 eV at most). Cells of twice the size moved 14 barriers by 0.09 eV on average (3.0% of their size, and 0.39 eV at most), and 12 vacancies' formation energies by 0.07 eV on average (2.3% of their size, and 0.29 eV at most). VASP in our DFT code's place moved 7 barriers by 0.01 eV on average (0.3% of their size, and 0.02 eV at most), and 4 vacancies' formation energies by 0.01 eV on average (0.3% of their size, and 0.02 eV at most). The search can miss a lower path or form. Of 53 routes that a test searched again, twice as hard and with other potentials, 4 ended with a saddle or a resting form over 0.1 eV lower, and 2 with one that much higher, by up to 23% of the barrier. Binding energies are less sure in proportion. The denser mesh moved 7 of them by 0.03 eV on average (9% of their size, and 0.06 eV at most), and the larger cells moved 10 by 0.04 eV (10%, and 0.14 eV at most).", "host": {"name": "PtAl₂", "structure": "fluorite", "space_group": "Fm-3m (225)", "r²SCAN lattice constants, Å": [5.906, 5.906, 5.906], "r²SCAN bulk modulus, GPa": 141, "supercell": "96 sites, at least 11.81 Å from their images", "formation energy, eV per atom": {"r²SCAN": -0.97, "PBEsol": -0.87, "RPBE": -0.88, "optB86b-vdW": -0.88}, "r²SCAN mean Bader charges, e": {"Pt": -4.03, "Al": 2.02}, "r²SCAN chemical potentials, in eV from the pure elements'": {"Pt-rich": {"Pt": 0.0, "Al": -1.45}, "Al-rich": {"Pt": -2.9, "Al": 0.0}}}, "values": {"migration barrier, eV": {"r²SCAN": 1.26, "PBEsol": 1.19, "RPBE": 1.06, "optB86b-vdW": 1.11}, "vacancy's formation energy, eV": {"against pure Al": {"r²SCAN": 2.47, "PBEsol": 2.51, "RPBE": 2.12, "optB86b-vdW": 2.34}, "Pt-rich": {"r²SCAN": 1.02, "PBEsol": 1.21, "RPBE": 0.8, "optB86b-vdW": 1.01}, "Al-rich": {"r²SCAN": 2.47, "PBEsol": 2.51, "RPBE": 2.12, "optB86b-vdW": 2.34}}, "activation energy with equilibrium vacancies, eV": {"Pt-rich": {"r²SCAN": 1.96, "PBEsol": 2.11, "RPBE": 1.57, "optB86b-vdW": 1.89}, "Al-rich": {"r²SCAN": 3.41, "PBEsol": 3.41, "RPBE": 2.89, "optB86b-vdW": 3.21}}, "binding energy of the lowest pair, eV": {"r²SCAN": 0.32, "PBEsol": 0.29, "RPBE": 0.29, "optB86b-vdW": 0.24}, "activation energy at a fixed concentration of vacancies, eV": {"r²SCAN": 0.94, "PBEsol": 0.9, "RPBE": 0.77, "optB86b-vdW": 0.87}, "r²SCAN binding energy of a pair 5.11 Å apart, partly with the quicker settings, eV": 0.03, "the path's highest hop that moves the guest": {"in which": "the guest moves 2.56 Å", "its top over the lowest pair, eV": {"r²SCAN": 1.26, "PBEsol": 1.19, "RPBE": 1.06, "optB86b-vdW": 1.11}}, "directions": "That barrier is for travel along [1 1 0] or any equivalent. A vacancy that goes further than 5.4 Å from the guest wasn't tried, and might open more directions at that barrier.", "migration barrier in all three dimensions (an upper bound), eV": {"r²SCAN": 1.3, "PBEsol": 1.2, "RPBE": 1.15, "optB86b-vdW": 1.12}, "agreement": "r²SCAN, PBEsol, RPBE and optB86b-vdW put the migration barrier from 1.06 to 1.26 eV, a spread of 16% of r²SCAN's value."}, "rates": {"about": "Each is log₁₀ of a rate in s⁻¹, as ν exp(−E/kT) with that functional's energy. ν is 3.8 THz, the frequency in a sine-shaped well of the limiting hop's r²SCAN height, length and mass. That leaves out the entropy and the number of equivalent hops, which can add two or more decades, and an error of 0.1 eV is 0.75 decades at 400 °C.", "one pair's passages over the highest saddle": {"100 °C": {"r²SCAN": -4.5, "PBEsol": -3.5, "RPBE": -1.7, "optB86b-vdW": -2.4}, "400 °C": {"r²SCAN": 3.1, "PBEsol": 3.7, "RPBE": 4.7, "optB86b-vdW": 4.3}, "800 °C": {"r²SCAN": 6.7, "PBEsol": 7.0, "RPBE": 7.6, "optB86b-vdW": 7.4}}}, "the lowest form, in r²SCAN": {"form": "The guest lies off the sites, 2.56 Å from the nearest. Empty sites: Al (2.6 Å from the guest), Al (2.6 Å from the guest).", "guest's nearest atoms' distances, Å": {"Al": [2.54, 2.54, 2.58, 2.58, 2.58, 2.58], "Pt": [2.86, 2.88, 2.88, 2.88, 2.88, 2.93]}, "guest's Bader charge, e": -0.46, "guest's Bader volume, Å³": 14.5, "guest's moment, μB": 0.0, "relaxation volume, Å³": -14.3, "atoms around the guest (x y z from it, Å)": "Al 1.47 -1.47 -1.47; Al -1.47 1.47 -1.47; Al 1.48 -1.48 1.50; Al -1.48 1.48 1.51; Al 1.50 1.50 -1.48; Al -1.50 -1.50 -1.48; Pt 0.00 0.00 2.86; Pt -2.88 -0.04 0.04; Pt 0.04 2.88 0.04; Pt 2.88 0.04 0.04; Pt -0.04 -2.88 0.04; Pt 0.00 0.00 -2.93"}, "the highest saddle, in r²SCAN": {"on a hop in which": "the guest moves 2.56 Å", "guest's nearest atoms' distances, Å": {"Al": [2.49, 2.49, 2.5, 3.22], "Pt": [2.5, 2.5, 2.5]}, "guest's Bader charge, e": -0.34, "guest's Bader volume, Å³": 16.2, "guest's moment, μB": 0.0, "relaxation volume, Å³": -6.3, "atoms around the guest (x y z from it, Å)": "Al 2.28 -0.70 0.71; Al -0.70 2.29 0.69; Al -0.72 -0.70 -2.28; Pt 0.81 0.81 2.22; Pt 0.80 -2.22 -0.81; Pt -2.22 0.81 -0.82; Al 2.22 -0.70 -2.23; Al 2.25 2.26 0.65; Al -0.66 2.26 -2.26"}, "path": {"about": "Energies here are r²SCAN's with the quicker settings, over form A, which is the lowest with the final ones. These hops can be repeated without end, and each round advances the guest by 4.18 Å along [1 1 0] on average.", "forms": {"A": {"energy, eV": 0.0, "form": "The guest lies off the sites, 2.56 Å from the nearest. Empty sites: Al (2.6 Å from the guest), Al (2.6 Å from the guest)."}, "B": {"energy, eV": 0.21, "form": "The guest lies off the sites, 2.53 Å from the nearest. Empty sites: Al (2.6 Å from the guest), Al (4.9 Å from the guest)."}, "C": {"energy, eV": 0.16, "form": "The guest lies off the sites, 2.53 Å from the nearest. Empty sites: Al (2.6 Å from the guest), Al (4.9 Å from the guest)."}, "D": {"energy, eV": 0.13, "form": "The guest lies off the sites, 2.55 Å from the nearest. Empty sites: Al (2.6 Å from the guest), Al (4.9 Å from the guest)."}, "E": {"energy, eV": 0.42, "form": "The guest is on a site of Al, 0.02 Å from its centre. Empty site: Al (3.0 Å from the guest)."}}, "hops": [{"from": "A", "to": "B", "in which": "an atom of Al moves 2.68 Å", "top, eV": 0.97}, {"from": "B", "to": "C", "in which": "an atom of Al moves 2.62 Å", "top, eV": null, "note": "Its top wasn't converged in DFT, but was judged to lie below the highest."}, {"from": "C", "to": "D", "in which": "an atom of Al moves 2.84 Å", "top, eV": 1.05}, {"from": "D", "to": "E", "in which": "the guest moves 2.56 Å", "top, eV": 1.3}, {"from": "E", "to": "D", "in which": "the guest moves 2.56 Å", "top, eV": 1.3}, {"from": "D", "to": "C", "in which": "an atom of Al moves 2.84 Å", "top, eV": 1.05}, {"from": "C", "to": "B", "in which": "an atom of Al moves 2.62 Å", "top, eV": null, "note": "Its top wasn't converged in DFT, but was judged to lie below the highest."}, {"from": "B", "to": "A", "in which": "an atom of Al moves 2.68 Å", "top, eV": 0.97}]}, "run_times": ["r²SCAN relaxation of the perfect supercell, in our DFT code (96 atoms): 54 s on 16 vCPUs (Intel Xeon).", "r²SCAN single points at the full cutoff, on the fine mesh with a search for lower electronic states, and on the coarse mesh, in our DFT code, 9 runs (95 to 96 atoms): 28 to 37 s each on one H100.", "single points in PBEsol, RPBE, optB86b-vdW, in our DFT code, 4 runs (95 to 96 atoms): 12 to 37 s each on one H100.", "relaxations of a reference crystal or molecule in each functional, in our DFT code, 8 runs (1 to 3 atoms): 6 to 21 s each on 8 vCPUs (AMD EPYC).", "a search for forms and paths with the learned potential PET-OMat-S 1.0, which only proposes structures (95 atoms): 496 s on 8 vCPUs (Intel Xeon).", "a stretch of the search for the lowest path, which is many r²SCAN relaxations and elastic bands, in our DFT code (95 atoms): 131 s on one H100.", "a search for single sites' forms with the learned potential PET-OMat-S 1.0, which only proposes structures, 2 runs (95 to 96 atoms): 47 to 190 s each on 4 vCPUs (Intel Xeon).", "r²SCAN relaxations of one site, in our DFT code, 2 runs (95 to 96 atoms): 23 to 94 s each on 8 vCPUs (AMD EPYC, AMD EPYC 9755)."]}